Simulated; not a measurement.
{"formula": "BaCu2Zn", "space_group": "R3m", "property": "electric field gradients and quadrupole couplings", "method": {"name": "r²SCAN", "program": "dft", "known_error": "In our tests on 74 crystals, 83 quadrupole couplings of various elements lay typically 10% from the measured ones, and within 25% four times in five, though small ones can be far off."}, "notes": ["The gradients are for atoms at rest. Vzz is the tensor's principal value of largest size. A coupling is the size of eQVzz/h, for the isotope's tabulated quadrupole moment Q (Stone, IAEA, INDC(NDS)-0833, 2021). A site's number counts its element's sites in the structure's order."], "caution": "Some of these results are doubtful; see the notes after them.", "values": {"sites": {"Ba": {"Vzz_1e21_V_per_m2": -13.5, "asymmetry": 0.0, "isotope": "137Ba", "quadrupole_coupling_size_MHz": 77.2, "highest_NQR_line_MHz": 38.6}, "Cu1": {"Vzz_1e21_V_per_m2": 6.62, "asymmetry": 0.0, "Vzz_axis": "along c", "isotope": "63Cu", "quadrupole_coupling_size_MHz": 35.2, "highest_NQR_line_MHz": 17.6}, "Cu2": {"Vzz_1e21_V_per_m2": 4.64, "asymmetry": 0.0, "Vzz_axis": "along c", "isotope": "63Cu", "quadrupole_coupling_size_MHz": 24.7, "highest_NQR_line_MHz": 12.3}, "Zn": {"Vzz_1e21_V_per_m2": 8.68, "asymmetry": 0.0, "isotope": "67Zn", "quadrupole_coupling_size_MHz": 25.6, "highest_NQR_line_MHz": 7.68}}}, "structure": {"cell": {"a": 4.283, "c": 16.916}, "sites": [["Ba", "3a", 0, 0, 0], ["Cu", "3a", 0, 0, 0.1872], ["Cu", "3a", 0, 0, 0.503], ["Zn", "3a", 0, 0, 0.812]], "relaxed_in": "r²SCAN", "starting_structure": "a calculated one from the Alexandria database"}, "ground_state": {"method": "r²SCAN", "program": "dft", "energy_above_hull_meV_per_atom": 22, "magnetic_order": "none"}, "notes_on_the_results": {"notes": ["By Löwdin's projections, Cu1's d orbitals hold 9.80 electrons, and dxy + dx²−y² − (dxz + dyz)/2 − dz² is −0.01, with z along the axis of Vzz; Cu2's d orbitals hold 9.80 electrons, and dxy + dx²−y² − (dxz + dyz)/2 − dz² is −0.03, with z along the axis of Vzz. These counts move charge from anions to cations, so they compare only between sites with like neighbours, and to about 0.03 electron. A positive imbalance makes Vzz more positive, but uneven p orbitals, which aren't counted, often outweigh it.", "At Ba and Zn, a coarser mesh of k-points may change the gradient by up to a quarter, or by 0.04 × 10²¹ V/m² where it is small.", "The remaining notes are on the crystal's structure and ground state.", "The crystal lies 22 meV per atom above another structure of this formula, one from Alexandria in space group R-3m."]}, "run_times": {"this_property": ["r²SCAN single point with electric field gradients, 2 runs (4 atoms): 36 s (12,544 k-points) and 40 s (5,324 k-points) on 16 vCPUs.", "r²SCAN single point (4 atoms, 2,560 k-points): 51 s on 4 vCPUs (AMD EPYC).", "Together these used 24 vCPU-minutes."]}}